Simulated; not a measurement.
{"formula": "HfTaNb6", "space_group": "Amm2", "property": "relaxed structure and formation energy", "method": {"name": "r²SCAN", "program": "dft", "known_error": "On alloys and other crystals with few anions or none in our tests, it missed measured formation enthalpies by 0.05 eV per atom and volumes by 1.5% on average. Its competing phases and elements may have used any of our builds. Put on one zero, their energies agreed within 0.13 meV per atom in nine of ten, but about one magnetic run in fifty ended in another state."}, "notes": ["A learned potential took the relaxation's first steps, and DFT finished it. No distortion of lower symmetry was looked for, except any that an order of spins or orbitals brings, so the crystal may be unstable against one.", "The values with spin–orbit coupling rest on a further run, with no atom moved. All the others leave it out.", "The hull is built from a list of measured and predicted phases of these elements, in the same method. Most of those were relaxed by a learned potential and then loosely by DFT, which in a few left the potential's cell as it was.", "In our tests the cohesive energies of 22 transition metals missed by 0.4 eV per atom on average, and a compound carries its elements' errors in proportion.", "The states at the Fermi level are averaged over about 0.1 eV.", "A label such as Nb1 counts that element's sites, in the structure's order.", "The formation energy is relative to hcp Hf, bcc Ta and bcc Nb.", "Our list of phases has no other structure of this formula, so none was compared."], "values": {"formation_energy_eV_per_atom": 0.036, "energy_above_hull_meV_per_atom": 38, "cohesive_energy_eV_per_atom": 6.58, "band_gap_eV": 0.0, "states_at_fermi_level_per_eV_per_atom": 1.35, "unenhanced_sommerfeld_coefficient_mJ_per_K2_per_mol_of_atoms": 3.18, "density_g_per_cm3": 10.29, "volume_Å3_per_atom": 18.49, "magnetic_order": "none", "formation_energy_with_spin_orbit_eV_per_atom": 0.033, "band_gap_with_spin_orbit_eV": 0.0, "states_at_fermi_level_with_spin_orbit_per_eV_per_atom": 1.35, "dimensions_of_bonding": 3, "is_polar": true, "nearest_neighbours_Å": {"Nb–Nb": 2.8, "Hf–Nb": 2.88, "Ta–Nb": 2.88}, "neighbours": {"Hf": "12 Nb (8 at 2.88 to 2.94 and 4 at 3.32 to 3.36 Å) and 2 Ta at 3.21 Å", "Ta": "12 Nb (4 at 2.88, 4 at 2.92 and 4 at 3.36 Å) and 2 Hf at 3.21 Å", "Nb1": "10 Nb (8 at 2.80 to 2.92 and 2 at 3.38 Å), 2 Ta at 3.36 Å and 2 Hf at 3.36 Å", "Nb2": "10 Nb (8 at 2.84 to 2.93 and 2 at 3.38 Å), 2 Hf at 3.32 Å and 2 Ta at 3.36 Å", "Nb3": "10 Nb (4 at 2.84 to 2.92 and 6 at 3.29 to 3.43 Å), 2 Ta at 2.88 Å and 2 Hf at 2.88 and 2.94 Å", "Nb4": "9 Nb at 2.80 to 3.33 Å, 2 Ta at 2.92 Å and 2 Hf at 2.93 Å"}, "lowest_mixture_of_other_formulas": [{"formula": "Ta3Nb13", "space_group": "Amm2", "share_of_atoms": 0.562, "formation_energy_eV_per_atom": -0.003, "structure_is_from": "Alexandria"}, {"formula": "TaNb15", "space_group": "Cmmm", "share_of_atoms": 0.312, "formation_energy_eV_per_atom": -0.001, "structure_is_by_analogy": true}, {"formula": "Hf", "share_of_atoms": 0.125}], "energy_above_that_mixture_meV_per_atom": 38}, "structure": {"cell": {"a": 4.627, "b": 6.722, "c": 9.512}, "sites": [["Hf", "2a", 0, 0, 0], ["Ta", "2b", 0.5, 0, 0.2344], ["Nb", "2a", 0, 0, 0.4899], ["Nb", "2b", 0.5, 0, 0.7492], ["Nb", "4d", 0, 0.2448, 0.7438], ["Nb", "4e", 0.5, 0.2334, 0.4927]], "relaxed_in": "r²SCAN", "before_relaxation": {"source": "a calculated one from the Alexandria database", "space_group": "Amm2", "cell": {"a": 4.665, "b": 6.722, "c": 9.535}, "sites": [["Hf", "2a", 0, 0, 0], ["Ta", "2b", 0.5, 0, 0.2366], ["Nb", "2a", 0, 0, 0.4918], ["Nb", "2b", 0.5, 0, 0.7506], ["Nb", "4d", 0, 0.2453, 0.745], ["Nb", "4e", 0.5, 0.2339, 0.4944]]}}, "notes_on_the_results": {"notes": ["No lower state came from starting with parallel or opposed spins."]}, "run_times": {"relaxation_and_ground_state": ["The learned potential PET-MAD, first guess at the structure, which DFT may not use (8 atoms): 11 s on 4 vCPUs (AMD EPYC).", "r²SCAN single point, 18 runs (8 atoms): from 12 s (216 k-points, light settings) to 30 s (648 k-points) on 4 vCPUs (AMD EPYC), summing to 6.9 min.", "r²SCAN single point, 2 runs (16 atoms, 108 k-points, spin-polarised, light settings): 17 to 20 s each on 16 vCPUs (AMD EPYC).", "r²SCAN relaxation, 2 runs (8 atoms, 5 steps): 10 s (240 k-points) and 17 s (648 k-points) on 16 vCPUs (AMD EPYC).", "r²SCAN single point with band energies (8 atoms, 288 k-points, bands at 260 k-points): 17 s on 16 vCPUs (AMD EPYC).", "r²SCAN single point with density of states (8 atoms, 175 k-points, 1,400-point k-mesh for the density of states): 14 s on 16 vCPUs (Intel Xeon).", "r²SCAN+SOC single point with density of states (8 atoms, 175 k-points, 1,400-point k-mesh for the density of states): 37 s on 16 vCPUs (AMD EPYC).", "Together these used 63 vCPU-minutes."]}}